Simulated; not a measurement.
{"formula": "Nb2FePd", "space_group": "P4/mmm", "property": "plasma frequency and Fermi velocity", "method": {"name": "r²SCAN", "program": "The DFT code and BoltzTraP2 26.3.1", "known_error": "In our tests on 28 metals, its plasma frequencies missed the measured ones by 13% in the median and were mostly too high, most of all in the magnets Fe and FeSn, at 1.7 and 2.6 times the measured."}, "notes": ["BoltzTraP2 interpolated the bands from 765 irreducible k-points. The sums over the Fermi surface are at 300 K, without spin–orbit coupling. The plasma frequency is Drude's, unscreened. All electrons are taken to have one mean free path λ, which isn't calculated. Correlations that make electrons heavier are left out.", "These are the figures of the magnetic order that is given, and can change much with that order.", "The remaining notes are on the crystal's structure and ground state.", "r²SCAN puts the magnetic metals Cr, Fe and Co too low in energy beside many of their compounds, so one that has been made can seem unstable, most of all where that element is among its competing phases.", "r²SCAN can give a metal moments that are too large, or that the real one lacks, and can choose the wrong order."], "values": {"plasma_frequency_eV": 5.12, "rms_fermi_velocity_1e5_m_per_s": 4.98, "resistivity_times_mean_free_path_1e-16_ohm_m2": 9.82, "lowest_plasma_frequency_eV": 4.33, "highest_plasma_frequency_eV": 5.47, "resistivity_times_mean_free_path_along_best_axis_1e-16_ohm_m2": 8.58, "resistivity_times_mean_free_path_along_worst_axis_1e-16_ohm_m2": 13.8, "spin_polarisation_of_current_percent": 17}, "structure": {"cell": {"a": 2.883, "c": 7.412}, "sites": [["Nb", "2g", 0, 0, 0.2252], ["Fe", "1c", 0.5, 0.5, 0], ["Pd", "1d", 0.5, 0.5, 0.5]], "relaxed_in": "r²SCAN", "starting_structure": "a calculated one from the Alexandria database"}, "ground_state": {"method": "r²SCAN", "program": "dft", "energy_above_hull_meV_per_atom": 95, "magnetic_order": "ferromagnetic"}, "notes_on_the_results": {"notes": ["The plasma frequency is 5.47 eV in the ab plane and 4.33 along c, with a root mean square of 5.12.", "The resistivity times λ is 8.58 × 10⁻¹⁶ Ω m² in the ab plane and 13.8 along c, with a harmonic mean of 9.82.", "The mean plasma frequency is 3.91 eV for the majority spin and 3.30 eV for the minority spin, which add in squares. In these sums the two spins have 0.38 and 0.24 states per eV and atom, with root-mean-square velocities of 4.85 and 5.18 × 10⁵ m/s. With one relaxation time, the current's spin polarisation is 17%, in favour of the majority spin."]}, "run_times": {"this_property": ["r²SCAN single point with band energies, 5 runs (4 atoms, 4,096 k-points, spin-polarised): from 13 s (bands at 126 k-points) to 23 s (bands at 765 k-points) on 16 vCPUs (Intel Xeon), summing to 93 s.", "BoltzTraP2, band interpolation and Boltzmann transport, 3 runs (4 atoms): from 10 s (9 bands, 126 irreducible k-points) to 15 s (12 bands, 765 irreducible k-points) on 4 vCPUs (Intel Xeon), summing to 38 s.", "Together these used 27 vCPU-minutes."]}}